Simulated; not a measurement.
{"formula": "CaIn2Ga", "space_group": "I4/mmm", "property": "optical response and colour of a metal", "method": {"name": "r²SCAN", "program": "dft", "known_error": "In our tests on 21 metals, its reflectance near 633 nm missed the measured one by 4 percentage points in the median, but by 19 to 28 in copper, TiN and AuAl₂, and in an earlier test by 38 in VN."}, "notes": ["The spectrum is that of independent particles, without local fields or spin–orbit coupling. The free electrons' damping isn't calculated, but taken as 0.1 eV. The transitions between bands are smeared by 0.1 eV, and their lifetimes, which would smooth peaks and dips, are left out.", "A reflectance is a flat surface's at normal incidence, and the colour is that of its mirror reflection in daylight. They and ε are means over polarisations. The film is free-standing and has that mean ε, and the sunlight is AM1.5G. The sphere is far smaller than the wavelength, and a value for a range is a mean over photon energy.", "The lowest plasmon is taken as the first energy at which ε₁ rises through zero with an ε₂ under 2, or under 5 if that zero is sharp. The strongest peak of energy loss can lie far higher. Over 8 eV ε₁ often grazes zero, so the plasmon can be many eV wide, and another zero could have counted. Its energy hasn't been tested against measurement."], "values": {"unscreened_plasma_energy_of_free_electrons_eV": 6.2, "least_unscreened_plasma_energy_over_polarisations_eV": 5.2, "polarisation_of_plasmon_and_onset": "across c", "lowest_plasmon_eV": 11.85, "interband_onset_eV": null, "reflectance_percent": {"450 nm": 75, "550 nm": 74, "633 nm": 78, "650 nm": 78}, "permittivity_at_633_nm": {"ε1": -21, "ε2": 20}, "interband_ε2": {"0.5 eV": 95, "0.75 eV": 64, "1 eV": 58, "1.25 eV": 45, "1.5 eV": 34, "2 eV": 19, "3 eV": 8.2, "5 eV": 3.6}, "plasmonic_quality_−ε1/ε2_at_633_nm": 1.1, "colour_CIELAB": {"L*": 89, "a*": 1, "b*": 0, "C*": 1}, "sunlight_absorbed_by_an_opaque_piece_percent": 22, "daylight_through_a_10_nm_film_percent": 19, "width_of_hyperbolic_range_eV": 0.0, "absorption_of_a_small_sphere_in_water_um2_per_um3": {"400 to 700 nm": 12, "700 to 1350 nm": 2.3}, "mean_interband_ε2_from_800_to_2500_nm": 55}, "structure": {"cell": {"a": 4.75, "c": 17.118}, "sites": [["Ca", "4e", 0, 0, 0.1325], ["In", "4c", 0, 0.5, 0], ["In", "4e", 0, 0, 0.355], ["Ga", "4d", 0, 0.5, 0.25]], "relaxed_in": "r²SCAN", "starting_structure": "a calculated one from the Alexandria database"}, "ground_state": {"method": "r²SCAN", "program": "dft", "energy_above_hull_meV_per_atom": 117, "magnetic_order": "none"}, "notes_on_the_results": {"notes": ["The free electrons' plasma energy is 6.20 eV (6.6 across c and 5.2 along c). The plasmon is given for light polarised across c, where the crystal conducts best. With the transitions between bands, the lowest plasmon lies at 11.85 eV, where that polarisation's ε₁ rises through zero and ε₂, with the free electrons' part, is 0.17.", "For light polarised across c, the ε₂ of the transitions between bands is already over 1 at 0.3 eV, the lowest energy that is looked at, so no onset is given. A clear window, in which it stays under 1 just above the plasmon, is looked for only where the plasmon lies under 5 eV.", "At 633 nm, depending on the polarisation, it reflects 79% across c and 74% along c, a contrast of 5 points.", "The absorption of a small sphere of it in water has no strong, clear peak between 0.5 and 5 eV, but rises to 135 μm² per μm³ by 5 eV. The sphere's plasmon needs ε₁ near −3.5 and a small ε₂."]}, "run_times": {"this_property": ["r²SCAN single point with independent-particle optics (8 atoms, 392 k-points, 196-point k-mesh for the optics, 115 bands, k·p interpolation between the k-points): 69 s on 4 vCPUs (Intel Xeon)."]}}